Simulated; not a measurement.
{"formula": "C12H10N2O5", "space_group": "P-1", "property": "electric field gradients and quadrupole couplings", "method": {"name": "r²SCAN+rVV10", "program": "dft", "known_error": "In our tests on 74 crystals, 83 quadrupole couplings of various elements lay typically 10% from the measured ones, and within 25% four times in five, though small ones can be far off."}, "notes": ["The gradients are for atoms at rest. Vzz is the tensor's principal value of largest size. A coupling is the size of eQVzz/h, for the isotope's tabulated quadrupole moment Q (Stone, IAEA, INDC(NDS)-0833, 2021). A site's number counts its element's sites in the structure's order.", "Our tests had no ²H, and no ¹⁴N in a molecule. Where water or a CH₃, NH₃ or NH₄ group turns, a measured coupling is an average, and can be far smaller.", "The remaining notes are on the crystal's structure and ground state.", "In a crystal of molecules, the gap in r²SCAN+rVV10 was typically 35 to 45% narrower than by G₀W₀ in our tests."], "caution": "Some of these results are doubtful; see the notes after them.", "values": {"sites": {"C1": {"Vzz_1e21_V_per_m2": 3.39, "asymmetry": 0.19}, "C2": {"Vzz_1e21_V_per_m2": -3.47, "asymmetry": 0.85}, "C3": {"Vzz_1e21_V_per_m2": 4.69, "asymmetry": 0.13}, "C4": {"Vzz_1e21_V_per_m2": -3.07, "asymmetry": 0.72}, "C5": {"Vzz_1e21_V_per_m2": 2.04, "asymmetry": 0.28}, "C6": {"Vzz_1e21_V_per_m2": 3.42, "asymmetry": 0.21}, "C7": {"Vzz_1e21_V_per_m2": 3.2, "asymmetry": 0.06}, "C8": {"Vzz_1e21_V_per_m2": 3.54, "asymmetry": 0.27}, "C9": {"Vzz_1e21_V_per_m2": 3.27, "asymmetry": 0.23}, "C10": {"Vzz_1e21_V_per_m2": 2.07, "asymmetry": 0.29}, "C11": {"Vzz_1e21_V_per_m2": -3.68, "asymmetry": 0.57}, "C12": {"Vzz_1e21_V_per_m2": 2.75, "asymmetry": 0.81}, "H1": {"Vzz_1e21_V_per_m2": 2.57, "asymmetry": 0.11, "isotope": "2H", "quadrupole_coupling_size_MHz": 0.178, "highest_NQR_line_MHz": 0.138}, "H2": {"Vzz_1e21_V_per_m2": 2.92, "asymmetry": 0.06, "isotope": "2H", "quadrupole_coupling_size_MHz": 0.202, "highest_NQR_line_MHz": 0.154}, "H3": {"Vzz_1e21_V_per_m2": 2.87, "asymmetry": 0.04, "isotope": "2H", "quadrupole_coupling_size_MHz": 0.198, "highest_NQR_line_MHz": 0.15}, "H4": {"Vzz_1e21_V_per_m2": 2.82, "asymmetry": 0.03, "isotope": "2H", "quadrupole_coupling_size_MHz": 0.195, "highest_NQR_line_MHz": 0.148}, "H5": {"Vzz_1e21_V_per_m2": 2.79, "asymmetry": 0.04, "isotope": "2H", "quadrupole_coupling_size_MHz": 0.193, "highest_NQR_line_MHz": 0.146}, "H6": {"Vzz_1e21_V_per_m2": 2.92, "asymmetry": 0.04, "isotope": "2H", "quadrupole_coupling_size_MHz": 0.202, "highest_NQR_line_MHz": 0.153}, "H7": {"Vzz_1e21_V_per_m2": 2.78, "asymmetry": 0.06, "isotope": "2H", "quadrupole_coupling_size_MHz": 0.192, "highest_NQR_line_MHz": 0.147}, "H8": {"Vzz_1e21_V_per_m2": 2.84, "asymmetry": 0.08, "isotope": "2H", "quadrupole_coupling_size_MHz": 0.196, "highest_NQR_line_MHz": 0.151}, "H9": {"Vzz_1e21_V_per_m2": 2.9, "asymmetry": 0.03, "isotope": "2H", "quadrupole_coupling_size_MHz": 0.2, "highest_NQR_line_MHz": 0.152}, "H10": {"Vzz_1e21_V_per_m2": 2.04, "asymmetry": 0.16, "isotope": "2H", "quadrupole_coupling_size_MHz": 0.141, "highest_NQR_line_MHz": 0.111}, "O1": {"Vzz_1e21_V_per_m2": -21.6, "asymmetry": 0.78, "isotope": "17O", "quadrupole_coupling_size_MHz": 13.4, "highest_NQR_line_MHz": 3.67}, "O2": {"Vzz_1e21_V_per_m2": -13.1, "asymmetry": 0.47, "isotope": "17O", "quadrupole_coupling_size_MHz": 8.12, "highest_NQR_line_MHz": 2.34}, "O3": {"Vzz_1e21_V_per_m2": 13.7, "asymmetry": 0.25, "isotope": "17O", "quadrupole_coupling_size_MHz": 8.48, "highest_NQR_line_MHz": 2.51}, "O4": {"Vzz_1e21_V_per_m2": -11.9, "asymmetry": 0.6, "isotope": "17O", "quadrupole_coupling_size_MHz": 7.37, "highest_NQR_line_MHz": 2.08}, "O5": {"Vzz_1e21_V_per_m2": -21.5, "asymmetry": 0.79, "isotope": "17O", "quadrupole_coupling_size_MHz": 13.3, "highest_NQR_line_MHz": 3.64}, "N1": {"Vzz_1e21_V_per_m2": 2.02, "asymmetry": 0.42, "Vzz_axis": "at 88° to the line to its nearest atom, an H", "isotope": "14N", "quadrupole_coupling_size_MHz": 0.997, "highest_NQR_line_MHz": 0.853}, "N2": {"Vzz_1e21_V_per_m2": -2.42, "asymmetry": 0.3, "Vzz_axis": "at 61° to its shortest bond (to O)", "isotope": "14N", "quadrupole_coupling_size_MHz": 1.19, "highest_NQR_line_MHz": 0.986}}}, "structure": {"cell": {"a": 6.189, "b": 6.811, "c": 13.619, "alpha": 97.66, "beta": 92.53, "gamma": 106.78}, "sites": [["C", "2i", 0.0423, 0.0429, 0.2205], ["C", "2i", 0.1142, 0.884, 0.1729], ["C", "2i", 0.1489, 0.9193, 0.82], ["C", "2i", 0.1869, 0.1994, 0.9525], ["C", "2i", 0.2294, 0.2621, 0.6052], ["C", "2i", 0.265, 0.0425, 0.9069], ["C", "2i", 0.2962, 0.3411, 0.048], ["C", "2i", 0.305, 0.6166, 0.4118], ["C", "2i", 0.3101, 0.2027, 0.5172], ["C", "2i", 0.3859, 0.5585, 0.3233], ["C", "2i", 0.3792, 0.3851, 0.6856], ["C", "2i", 0.4568, 0.7358, 0.4912], ["H", "2i", 0.0536, 0.6471, 0.058], ["H", "2i", 0.0495, 0.2177, 0.6137], ["H", "2i", 0.1359, 0.1339, 0.2883], ["H", "2i", 0.1259, 0.5663, 0.4212], ["H", "2i", 0.2084, 0.7959, 0.7836], ["H", "2i", 0.1949, 0.1111, 0.4548], ["H", "2i", 0.2596, 0.8423, 0.1997], ["H", "2i", 0.2709, 0.4698, 0.26], ["H", "2i", 0.4147, 0.0163, 0.9391], ["H", "2i", 0.4074, 0.5412, 0.8206], ["O", "2i", 0.1642, 0.7408, 0.5888], ["O", "2i", 0.2114, 0.4809, 0.0783], ["O", "2i", 0.2903, 0.4454, 0.7667], ["O", "2i", 0.4618, 0.3015, 0.0886], ["O", "2i", 0.4927, 0.1052, 0.346], ["N", "2i", 0.0001, 0.2295, 0.9112], ["N", "2i", 0.3713, 0.7935, 0.5833]], "relaxed_in": "r²SCAN+rVV10", "starting_structure": "a measured one from the Crystallography Open Database"}, "ground_state": {"method": "r²SCAN+rVV10", "program": "dft", "energy_above_hull_meV_per_atom": 320, "magnetic_order": "none"}, "notes_on_the_results": {"notes": ["By Löwdin's projections, N1's p orbital along the axis of Vzz holds 1.19 electrons, and the two across it 1.35 each on average; N2's p orbital along the axis of Vzz holds 1.13 electrons, and the two across it 1.06 each on average. These counts move charge from anions to cations, so they compare only between sites with like neighbours, and to about 0.03 electron. In our tests an imbalance of under 0.2 electron followed the gradient poorly.", "Where the asymmetry is near 1, Vzz's sign and axis say little.", "The remaining notes are on the crystal's structure and ground state.", "Its volume ends 7% smaller than in the measured structure from which it began. The calculation leaves out thermal and zero-point expansion."]}, "run_times": {"this_property": ["r²SCAN+rVV10 single point with electric field gradients (58 atoms, 84 k-points): 40 s on 16 vCPUs (Intel Xeon).", "r²SCAN+rVV10 single point (58 atoms, 84 k-points): 70 s on 16 vCPUs (Intel Xeon).", "Together these used 29 vCPU-minutes."]}}